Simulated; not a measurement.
{"formula": "TiPt2Al2", "space_group": "Pmmn", "property": "electric field gradients and quadrupole couplings", "method": {"name": "r²SCAN", "program": "dft", "known_error": "These runs use's own PAW data, which differ from the ground state's."}, "notes": ["The gradients are for atoms at rest. Vzz is the tensor's principal value of largest size. A coupling is the size of eQVzz/h, for the isotope's tabulated quadrupole moment Q (Stone, IAEA, INDC(NDS)-0833, 2021). A site's number counts its element's sites in the structure's order.", "Spin–orbit coupling is left out, which can move the gradients at and beside Pt. In our tests it moved some heavy elements' by next to nothing, and Bi's in Bi₂Se₃ by over half."], "caution": "Some of these results are doubtful; see the notes after them.", "structure": {"origin_choice": 2, "cell": {"a": 4.256, "b": 4.258, "c": 9.171}, "sites": [["Ti", "2a", 0.25, 0.25, 0.1853], ["Pt", "2b", 0.25, 0.75, 0.3388], ["Pt", "2b", 0.25, 0.75, 0.9762], ["Al", "2a", 0.25, 0.25, 0.5073], ["Al", "2a", 0.25, 0.25, 0.8218]], "relaxed_in": "r²SCAN", "starting_structure": "a calculated one from the Alexandria database"}, "values": {"sites": {"Ti": {"Vzz_1e21_V_per_m2": -2.45, "asymmetry": 0.42, "isotope": "49Ti", "quadrupole_coupling_size_MHz": 14.7, "highest_NQR_line_MHz": 3.08}, "Pt1": {"Vzz_1e21_V_per_m2": -12.0, "asymmetry": 0.52, "Vzz_axis": "along a"}, "Pt2": {"Vzz_1e21_V_per_m2": 10.9, "asymmetry": 0.36, "Vzz_axis": "along a"}, "Al1": {"Vzz_1e21_V_per_m2": 1.6, "asymmetry": 0.27, "isotope": "27Al", "quadrupole_coupling_size_MHz": 5.68, "highest_NQR_line_MHz": 1.68}, "Al2": {"Vzz_1e21_V_per_m2": -1.09, "asymmetry": 0.54, "isotope": "27Al", "quadrupole_coupling_size_MHz": 3.85, "highest_NQR_line_MHz": 1.1}}}, "ground_state": {"method": "r²SCAN", "program": "dft", "energy_above_hull_meV_per_atom": 52, "magnetic_order": "none"}, "notes_on_the_results": {"notes": ["By Löwdin's projections in the DFT code, Pt1's d orbitals hold 8.97 electrons, and dxy + dx²−y² − (dxz + dyz)/2 − dz² is −0.01, with z along the axis of Vzz; Pt2's d orbitals hold 8.99 electrons, and dxy + dx²−y² − (dxz + dyz)/2 − dz² is +0.02, with z along the axis of Vzz. These counts move charge from anions to cations, so they compare only between sites with like neighbours, and to about 0.03 electron. A positive imbalance makes Vzz more positive, but uneven p orbitals, which aren't counted, often outweigh it.", "The gradient at Pt1 and Pt2 is what is left of large parts that cancel.", "At Ti, Al1 and Al2, a coarser mesh of k-points may change the gradient by up to a quarter, or by 0.04 × 10²¹ V/m² where it is small.", "We haven't compared a gradient at Pt1 and Pt2 with measurement, so the known error doesn't cover it."]}, "run_times": {"this_property": ["r²SCAN single point with electric field gradients (10 atoms, 2,352 k-points): 1.7 min on 4 vCPUs (Intel Xeon).", "r²SCAN single point with electric field gradients on a coarser k-mesh as a check (10 atoms, 1,100 k-points): 26 s on 4 vCPUs (Intel Xeon).", "r²SCAN single point (10 atoms, 512 k-points): 30 s on 4 vCPUs (AMD EPYC).", "Together these used 11 vCPU-minutes."]}}